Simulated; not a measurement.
{"formula": "VSn4", "space_group": "Im-3m", "property": "magnetocrystalline anisotropy and orbital moments", "method": {"name": "r²SCAN with spin–orbit coupling, by second variation with a local stand-in for r²SCAN's exchange–correlation kernel in the spins' response", "program": "dft", "known_error": "On 20 ferromagnetic metals in our tests, given their measured structures and orders, it had the measured easy direction for 15 and the anisotropy constant within a factor of two for 10, but another order can reverse its sign."}, "notes": ["In the calculated order, spins are opposed in all of the V–V pairs at 5.50 Å and in none at 6.35 Å. The real crystal's pattern can be another.", "Orbital moments are means over a site's atoms, within atomic spheres, in second variation, and positive where parallel to the atom's spin.", "The finest k-mesh has 1,728 points, with 144 empty bands and a smearing of 0.1 eV.", "The anisotropy is for 0 K, and includes the dipolar energy. We haven't tested the orbital moments against measurements.", "The remaining notes are on the crystal's structure and ground state.", "r²SCAN puts grey tin, the reference for Sn, about 0.1 eV per atom too far below white tin, the metal (against the real difference in Mehl et al., arXiv:2010.07168). So a metal's formation energy can be about 0.1 eV too high for each Sn atom, as our fit to measured intermetallics also finds, with a wide scatter. That changes its energy above the hull only where elemental Sn is a competing phase.", "r²SCAN can give a metal moments that are too large, or that the real one lacks, and can choose the wrong order."], "caution": "Some of these results are doubtful; see the notes after them.", "structure": {"cell": {"a": 6.346}, "sites": [["V", "2a", 0, 0, 0], ["Sn", "8c", 0.25, 0.25, 0.25]], "relaxed_in": "r²SCAN", "starting_structure": "a calculated one from the Alexandria database"}, "values": {"anisotropy_constant_MJ_per_m3": 0.026, "anisotropy_energy_meV_per_magnetic_atom": 0.021, "easy_axis": "c", "direction_is_clear_of_the_k_point_error": false, "orbital_moments_μB": {"spins along c": {"V": -0.046}, "spins along a": {"V": -0.046}}}, "ground_state": {"method": "r²SCAN", "program": "dft", "energy_above_hull_meV_per_atom": 81, "magnetic_order": "antiferromagnetic"}, "notes_on_the_results": {"notes": ["Spin–orbit coupling is added to the collinear state by second variation. In r²SCAN the spin moments within atomic spheres are V ±1.99 μB.", "The easy axis comes out as c. Spins at right angles to it, along a, cost 0.0210 meV per magnetic atom more, so K = 0.026 MJ/m³, to within about 0.044 from the k-points and their smearing. K is too near its error, so which direction is easier isn't settled.", "In meV per magnetic atom, the energy along a less that along c is made of +0.0210 from spin–orbit coupling in second variation and +0.0000 from the dipolar fields of every atom's moment (without a sample's shape). Half the change in each element's spin–orbit energy is V +0.0033, Sn +0.0156. That splits what two elements cause together equally between them, and would add up to the first part if second order were exact.", "The DFT code's own check of how the spins respond is poor here, so second variation may be far off a self-consistent result.", "The remaining notes are on the crystal's structure and ground state.", "The crystal's relaxation moved far from the starting structure.", "The crystal's relaxation began in space group I-42m with 5 atoms in the primitive cell, and ended within 0.03 Å of the higher symmetry of space group Im-3m."]}, "run_times": {"this_property": ["r²SCAN single point with force-theorem magnetic anisotropy, 2 runs (10 atoms, 216 k-points, spin-polarised): 84 s and 2.7 min (1,728-point k-mesh for the non-self-consistent bands) on 16 vCPUs.", "pymatgen, Ewald sums of magnetic dipoles: 1 s on 4 vCPUs (AMD EPYC).", "Together these used 66 vCPU-minutes."]}}